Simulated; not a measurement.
{"formula": "Ca2ZnRhO6", "space_group": "C2/m", "property": "magnetic ground state among collinear orders", "method": {"name": "r²SCAN", "program": "dft", "known_error": "On insulators without a U in our tests, it told rightly whether a magnet has a net moment or is an antiferromagnet in 124 of 135, missed measured ordered moments by 0.4 μB on average, and gave an order to 9 of 22 that really have none. Its competing phases and elements may have used any of our builds. Put on one zero, their energies agreed within 0.13 meV per atom in nine of ten, but about one magnetic run in fifty ended in another state."}, "notes": ["The moments are spins alone, and a site's is that within a sphere whose radius is about 0.4 of its atom's shortest bond. That holds only a third to three quarters of a 4d or 5d ion's spin.", "A label such as O1 counts that element's sites, in the structure's order."], "caution": "Some of these results are doubtful; see the notes after them.", "values": {"magnetic_order": "antiferromagnetic", "kind_of_order_is_decided_in_this_method": true, "net_moment_μB_per_formula_unit": 0.0, "site_moments_μB": {"Rh": [1.23, -1.23], "O1": [0.2, -0.2], "O2": [0.17, -0.17, 0.14, -0.14]}, "list_of_orders": [{"order": "the ground state's order (spins opposed in 2/3 of the Rh–Rh pairs at 5.43 Å and 2/3 at 5.49 Å)", "energy_meV_per_magnetic_atom": -30}, {"order": "spins opposed in 2/3 of the Rh–Rh pairs at 5.43 Å and 1/3 at 5.49 Å", "energy_meV_per_magnetic_atom": -26}, {"order": "spins opposed in none of the Rh–Rh pairs at 5.43 Å and all at 5.49 Å", "energy_meV_per_magnetic_atom": -14.0}, {"order": "parallel spins", "energy_meV_per_magnetic_atom": 0}]}, "structure": {"cell": {"a": 9.393, "b": 5.427, "c": 5.498, "beta": 124.91}, "sites": [["Ca", "4i", 0.2493, 0, 0.7325], ["Zn", "2a", 0, 0, 0], ["Rh", "2d", 0, 0.5, 0.5], ["O", "4i", 0.2616, 0, 0.163], ["O", "8j", 0.0555, 0.2537, 0.3151]], "relaxed_in": "r²SCAN", "starting_structure": "a calculated one from the Alexandria database"}, "ground_state": {"method": "r²SCAN", "program": "dft", "energy_above_hull_meV_per_atom": 70}, "notes_on_the_results": {"notes": ["By their coarse meshes of k-points, the list's energies can be several meV off.", "Spins are opposed in 2/3 of the Rh–Rh pairs at 5.43 Å and in 2/3 at 5.49 Å. The spins form alternating (1 1 −1) layers, 3.9 Å apart.", "This is the lowest state found from seven collinear starts. The list's distances and energies, per Rh, are from rougher runs with fewer k-points, on the structure relaxed from parallel spins. With the two compared states relaxed and with the full k-points, this state lies 30 meV per Rh below parallel spins. The list leaves out further states, from −16.4 up.", "Without a U, the gap in r²SCAN of a compound with moments on an open d shell can be several times too narrow.", "The ground state leaves out spin–orbit coupling, which is strong on Rh, and can change or remove the moments, and with them the order and any gap."]}}